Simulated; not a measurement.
{"formula": "BiUTiO6", "space_group": "P-31c", "property": "orbital make-up of the electronic states", "method": {"name": "r²SCAN+U (U = 1 eV on uranium and 1.4 eV on Ti), with Löwdin's projections of the states", "program": "dft", "known_error": "We haven't tested it with a U on an f shell, and without a U another choice of orbitals often changes a share by 10 to 60% of itself, and typically moves a centre by 0.1 eV, or by 0.3 for an early metal's d and 0.7 for a metal's p."}, "notes": ["The DFT code projects the states on free atoms' orbitals, made orthogonal by Löwdin's method, and our own script averages over energy, so counts and shares are approximate.", "A shell's centre is the mean energy of the middle 80% of its filled states, over all its element's atoms, and its marks are the means around their 10% and 90% points. Its count includes its share of the bonds, so a formally empty shell has one too.", "What a shell has below the lowest energy that is counted, as in the 2s bands of N, O and F, is left out, so its count can be short.", "Energies are from the valence-band top, and states are counted down to −12 eV, or −17 for Bi 6s. A shell may have gaps between its marks, so its centre is a mean and needn't be a level. Weight in a distant band can pull a mark far out, and the centre too.", "The U lowers the filled states of the shell that it acts on and raises the empty ones, so these figures depend on its size.", "In reality the 5f states of U are much changed by spin–orbit coupling and by correlation, which are left out, so their figures are only a rough guide.", "The shares of the highest filled and the lowest empty state are means over any states that are degenerate with them. Those within 0.3 eV can differ, since a flatter band nearby can outweigh that state.", "The rest of the states lies in shells that aren't named, such as most elements' outer s, or in no orbital, as between the atoms. Most metals' empty p shells aren't projected on, so their neighbours' counts and shares take in part of that weight.", "The d shell of U is wide enough to take in part of the neighbours' states, so its weight in the filled states can be too high.", "These states are calculated without spin–orbit coupling, which would split Bi 6p.", "The remaining notes are on the crystal's structure and ground state.", "The ground state's moments on uranium are the spins alone, without the orbital moments that spin–orbit coupling brings. The real moments on uranium, and their order, may be quite different, or they may vanish.", "In our tests on UO₂, CeO₂ and CeF₃, the gap in r²SCAN+U was about 1 to 3 eV too narrow (against the measured gaps in Chen and Kaltsoyannis, J. Phys. Chem. C 126, 11426, 2022; Lukens et al., Chemical Science, 2023; and Itoh et al., Journal of Luminescence, 2009).", "With spin–orbit coupling a gap in r²SCAN+U is usually too narrow, so it needn't be nearer the real one than the gap without.", "r²SCAN+U can choose the wrong magnetic order, or give one to a crystal that really has none."], "caution": "The crystal's structure or ground state is in some doubt; see the notes after the results.", "structure": {"cell": {"a": 5.498, "c": 9.644}, "sites": [["Bi", "2b", 0, 0, 0], ["U", "2c", "1/3", "2/3", 0.25], ["Ti", "2d", "2/3", "1/3", 0.25], ["O", "12i", 0.0235, 0.3717, 0.6393]], "relaxed_in": "r²SCAN+U (U = 1 eV on uranium and 1.4 eV on Ti)", "starting_structure": "a calculated one from the Alexandria database"}, "values": {"filled_shells": {"Bi 6s": {"electrons_per_atom": 1.9, "centre_eV": -8.9, "lower_mark_eV": -10.6, "upper_mark_eV": -1.4}, "Bi 6p": {"electrons_per_atom": 1.2, "centre_eV": -4.73, "lower_mark_eV": -5.6, "upper_mark_eV": -2.7}, "U 6d": {"electrons_per_atom": 1.5, "centre_eV": -4.33, "lower_mark_eV": -5.7, "upper_mark_eV": -2.4}, "U 5f": {"electrons_per_atom": 2.6, "centre_eV": -1.66, "lower_mark_eV": -4.0, "upper_mark_eV": 0.0}, "Ti 3d": {"electrons_per_atom": 1.9, "centre_eV": -4.02, "lower_mark_eV": -5.3, "upper_mark_eV": -2.4}, "O 2p": {"electrons_per_atom": 4.8, "centre_eV": -3.29, "lower_mark_eV": -5.1, "upper_mark_eV": -1.7}}, "shares_within_0.3_eV_of_the_valence_band_top_percent": {"U 5f": 94, "O 2p": 5, "the rest": 1}, "shares_within_0.3_eV_of_the_conduction_band_bottom_percent": {"Ti 3d": 50, "U 5f": 34, "Bi 6p": 7, "O 2p": 6, "U 6d": 1, "the rest": 2}, "shares_of_the_highest_filled_state_percent": {"U 5f": 79, "O 2p": 16, "Bi 6s": 4, "the rest": 1}, "shares_of_the_lowest_empty_state_percent": {"Ti 3d": 58, "U 5f": 24, "Bi 6p": 10, "O 2p": 5, "U 6d": 1, "the rest": 2}, "other_spins_edge_below_the_valence_band_top_eV": 0.41, "other_spins_edge_above_the_conduction_band_bottom_eV": 0.13, "top_and_bottom_have_opposite_spins": false}, "ground_state": {"method": "r²SCAN+U", "program": "dft", "energy_above_hull_meV_per_atom": 49, "magnetic_order": "ferromagnetic", "kind_of_order_is_decided_in_this_method": false}, "notes_on_the_results": {"notes": ["The remaining notes are on the crystal's structure and ground state.", "The magnetic order is undecided, since the lowest states are too close to rank with confidence.", "The gap depends on the order: in r²SCAN+U and on the same k-points, another state, with opposed spins and no net moment, has a gap that is 0.07 eV wider.", "The electrons with a U may settle in several states, and this is the lowest that a search found in this cell."]}, "run_times": {"this_property": ["r²SCAN+U single point with density of states (18 atoms, 108 k-points, 864-point k-mesh for the density of states, spin-polarised): 23 s on 16 vCPUs (AMD EPYC)."]}}